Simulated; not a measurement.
{"property": "capture of carriers at a defect's level", "host": "α-quartz SiO₂", "formula": "SiO2", "space_group": "P3_221", "defect": "B on a site of Si next to N on a site of O", "symbol": "B_Si–N_O", "level": "(+3/+2)", "series": ["Capture at the levels of B_Si–N_O in α-quartz SiO₂", "Capture at the (+3/+2) level of B_Si in α-quartz SiO₂, alone and with a neighbouring defect", "Capture at the (+3/+2) level of N_O in α-quartz SiO₂, alone and with a neighbouring defect"], "method": "Every value is calculated by DFT, and not measured, in our plane-wave PAW DFT code. Each is under its method's name: the screened hybrid HSE06; DD-r²SCAN, which is r²SCAN with a share of 1/ε∞ = 0.417 of unscreened exact exchange; the middle-range hybrid HISS; or plain r²SCAN, whose gap is too narrow. The cell has 144 sites, on r²SCAN's lattice, with one mean-value k-point and smooth cutoffs centred on 510 eV (HSE06 and HISS) and 540 eV (DD-r²SCAN and r²SCAN). Each charge's start came from a search of many sites, shapes and spins in r²SCAN and HSE06, on an earlier build. HSE06 relaxed those starts. To find two states that a downhill path joins, one charge's structure is then given the other charge and relaxed. Each method relaxed both states at those spins, and followed each along the line through the minima, with closed shells kept unpolarised. Lower electronic states were searched for at both minima's structures, and not at the other points. The points take a looser SCF tolerance than the default, which moved a test's energy by under 0.2 meV. Where the carrier leaves its orbital on the defect, the difference of the two curves is extended as a straight line. Levels have Kumagai and Oba's correction (Phys. Rev. B 89, 195205), and count from that method's own band edges. The ions beyond the cell are added, as a second vibration that a point charge displaces, to the relaxation energies, Huang–Rhys factors, light, barriers and cross-sections. Cross-sections follow Alkauskas, Yan and Van de Walle (Phys. Rev. B 90, 075202), on each method's anharmonic curves. All take HSE06's electron–phonon coupling with the bands within 26 meV of the edge, uncorrected for the cell's charge, and a point charge's Sommerfeld factor at HSE06's harmonic mean mass. That analysis is by our own code. There is no spin–orbit coupling, dispersion term, vibrational entropy or narrowing of the gap by vibrations.", "lab_check": {"result": "This kind missed most of the marks that were set before it was compared with measurements. Only its levels passed. The figures are HSE06's, mostly for Si, Ge and GaN, and no gate oxide or silicon nitride was checked.", "levels": "Passed in HSE06 and DD-r²SCAN, and missed in the other two. 55 of 57 were found, and missed by 0.13 eV on average (10% of the gap), and by up to 0.67. DD-r²SCAN's missed by 0.13, HISS's by 0.18 and r²SCAN's by 0.28. Differences within a host missed by 0.14 eV, which is 90% of their mean size, though those over 0.2 eV had the right sign in 93% of pairs. The only three in oxides (Ga₂O₃ and ZnO) were all about 0.4 eV too shallow (34 to 71% of their depth). HSE06's gaps of GaN and AlN are 8% too narrow, and the other hybrids' 5 to 16% too wide. Oxides' gaps may be further off.", "relaxation_energies": "Missed. 20 were too large by 0.17 eV on average (53% of the measured mean), as an offset and not a factor, and the other hybrids' were larger still. In GaN about 0.07 eV of that comes from how the measured ones are defined. Changes within a host were good to 28%, and those over 0.1 eV had the right sign in 96% of pairs. Ten phonon energies were 37% too low, largely as they leave out the ions beyond the cell.", "light": "Missed. All 16 energies were too low, by 0.45 eV on average (17%; DD-r²SCAN's missed by 12% and HISS's by 11%) and by up to 1.3 in ZnO, though changes over 0.2 eV within a host all had the right sign. Ten widths in GaN were within 11% on average, but their order was unreliable.", "cross_sections": "Missed badly. 30 of 44 got a value. The 16 that release under three times their relaxation energy were off by a median factor of 10, and by up to 10⁵. The other 14 were off by a median factor of about 6,000, and by up to 10¹⁰ or more, nearly all too low, as were all 7 at attractive centres.", "barriers": "Missed. The cross-sections' own had a value for only 11, which missed by 0.02 eV on average, or as much as their size. Of the 16 classical barriers on the curves, 8 were under 0.1 eV, and the rest were 0.12 to 2.3 eV. So a high barrier or a small cross-section here doesn't show that the real capture is slow."}, "known_error": "A random sample, of 69 levels of 25 defects, was repeated in HSE06 in a cell about twice as large, at one k-point. In gaps over 2 eV the levels moved by 0.3% of the gap on average, the relaxation energies by 1.5% of their mean and the barriers by 5% of theirs. In narrower gaps those were 1.3%, 7% and 27%, the last mostly in a few cases. Cross-sections typically moved under twofold, but at worst by over 10⁵ (in Ge). By the later, fuller set of those repeats, about one in nine distances between the minima, and one in seven Huang–Rhys factors, moved by 10% or more. Searching 26 crossings in all coordinates changed their barriers by about 20% of their mean, and lowered 5 by over 0.1 eV. In a small cell, VASP's HSE06 repeated 172 sums of the two relaxation energies to 0.3% of their mean in the wider gaps, and to 0.5% in the narrower. In one more it ended in another electronic state, and was 55% higher. A barrier that rests on an extended curve is rough. Searching 61 defects again, with three times the random moves, found a lower state at 7 of their 183 stable charges (4%).", "definitions": "Q is the mass-weighted distance along the straight line from the higher charge's minimum (x = 0) to the lower's (x = 1). A charge's relaxation energy is its energy at the other's structure above its own minimum. Its phonon energy is from the cell's curvature along Q about that minimum, and its Huang–Rhys factor counts the phonons in its relaxation. A barrier on the curves is the least classical energy at which the two states meet, with the carrier at its band's edge. Tunnelling or a crossing off the line can make a real activation energy far lower, and a repulsive centre's field adds to it. Marcus's is (released − λ)²/4λ, for the mean relaxation energy λ, where the two are within twofold. A capture is inverted if it releases more than the final charge's relaxation energy. Light's energies are vertical ones, between the level and that band's edge. They're given where they lie in the gap and both charges keep the carrier on the defect, and don't show that it glows. A width is at half height, for a Gaussian. It takes one vibration along the line for all those in the cell, and so is narrower than they would give wherever soft and stiff ones both take part. A cross-section is for direct capture by many phonons alone, into one final structure, and is the coefficient over √(3kT/m), with the density-of-states mass. It leaves out capture through excited or hydrogen-like states, other vibrations, Auger capture and light, so a real one can be far larger. The carrier is taken to be in its band, though many oxides trap holes by themselves. A host's atom between the sites, with an empty site beside it, has sometimes just swung aside by about 1 Å, with its bonds whole. A small v is a vacancy.", "notes_with_values_in_HSE06_unless_they_name_another_method": ["Some of these results are doubtful; see the notes after them."], "band_gap_eV": {"HSE06": 7.82, "DD-r²SCAN": 10.58, "HISS": 8.97, "r²SCAN": 6.61}, "level_above_valence_band_eV": {"HSE06": -0.16, "DD-r²SCAN": 1.53, "HISS": 0.46, "r²SCAN": -0.92}, "distance_between_the_minima_u½Å": {"HSE06": 12.05, "DD-r²SCAN": 13.08, "HISS": 12.66, "r²SCAN": 11.86}, "longest_move_of_an_atom_Å": {"HSE06": 1.34, "DD-r²SCAN": 1.35, "HISS": 1.35, "r²SCAN": 1.33}, "part_of_each_relaxation_energy_from_ions_beyond_the_cell_eV": 0.33, "states": [{"charge": 3, "net_spin_μB": 1, "structure_in_HSE06": "One O lies between the sites, with 1 N at 1.12 Å, 8 O at 2.77 to 3.34 Å, 2 Si at 2.89 to 3.02 Å and 1 B at 3.01 Å. One B lies between the sites, with 3 O at 1.33 to 1.49 Å. One N lies on a 2-fold site of O, with 1 O at 1.12 Å and 1 Si at 2.06 Å. A 2-fold site of O is empty, 1.75 Å from the O, 3.47 Å from the B and 2.68 Å from the N. The two empty sites are 1.62 Å apart. Only an atom's twelve nearest neighbours are counted, and others may be as near as the last.", "relaxation_is_a_rough_one_from_an_extended_curve_in": "HSE06, HISS and r²SCAN", "relaxation_energy_eV": {"HSE06": 2.35, "DD-r²SCAN": 2.71, "HISS": 2.7, "r²SCAN": 1.85}, "phonon_energy_meV": {"HSE06": 42, "DD-r²SCAN": 41, "HISS": 42, "r²SCAN": 40}, "Huang_Rhys_factor": {"HSE06": 51.0, "DD-r²SCAN": 60.0, "HISS": 59.0, "r²SCAN": 40.0}}, {"charge": 2, "net_spin_μB": 0, "structure_in_HSE06": "One Si lies between the sites, with 4 O at 1.56 to 1.84 Å and 1 Si at 2.47 Å. One O lies between the sites, with 1 N at 1.19 Å, 1 B at 2.31 Å, 8 O at 2.59 to 3.22 Å and 2 Si at 2.62 to 3.20 Å. One N lies on a 2-fold site of O, with 1 O at 1.19 Å, 1 B at 1.59 Å and 1 Si at 1.93 Å. A 4-fold site of Si is empty, 1.03 Å from the Si, 2.36 Å from the O and 3.67 Å from the B. A 2-fold site of O is empty, 2.61 Å from the Si, 1.94 Å from the O and 2.20 Å from the B. The two empty sites are 1.61 Å apart. Only an atom's twelve nearest neighbours are counted, and others may be as near as the last.", "relaxation_energy_eV": {"HSE06": 3.32, "DD-r²SCAN": 3.5, "HISS": 3.47, "r²SCAN": 3.14}, "phonon_energy_meV": {"HSE06": 35, "DD-r²SCAN": 37, "HISS": 36, "r²SCAN": 34}, "Huang_Rhys_factor": {"HSE06": 87.0, "DD-r²SCAN": 89.0, "HISS": 89.0, "r²SCAN": 84.0}}], "electron_capture": {"reaction": "B_Si–N_O(+3) + e⁻ → B_Si–N_O(+2)", "centre": "attractive", "energy_released_eV": {"HSE06": 7.98, "DD-r²SCAN": 9.05, "HISS": 8.51, "r²SCAN": 7.52}, "barrier_on_the_curves_eV": {"HSE06": "over 2.5", "DD-r²SCAN": "over 2.5", "HISS": "not found, as the level stops moving", "r²SCAN": "over 2.5"}, "Marcus's_barrier_eV": {"HSE06": 2.33, "DD-r²SCAN": "over 2.5", "HISS": 2.39, "r²SCAN": "over 2.5"}, "emitted_light_eV": {"HSE06": 4.66, "DD-r²SCAN": 5.55, "HISS": 5.04, "r²SCAN": 4.38}, "its_width_at_0_K_eV": {"HSE06": 0.49, "DD-r²SCAN": 0.49, "HISS": 0.49, "r²SCAN": 0.49}, "doubts_on_the_cross_section": "An attractive centre often captures much faster through its hydrogen-like states.", "direct_multiphonon_cross_section_at_300_K_cm²": {"HSE06": "under 1e-24", "DD-r²SCAN": "under 1e-24", "r²SCAN": "under 1e-24"}, "in_HSE06": {"coupling_eV_per_u½Å": 0.033, "coupling_taken_at": "B_Si–N_O(+3)", "Sommerfeld_factor_at_300_K": 76.0}}, "hole_capture": {"reaction": "B_Si–N_O(+2) + h⁺ → B_Si–N_O(+3)", "centre": "repulsive", "energy_released_eV": {"HSE06": -0.16, "DD-r²SCAN": 1.53, "HISS": 0.46, "r²SCAN": -0.92}, "Marcus's_barrier_eV": {"HSE06": 0.79, "DD-r²SCAN": 0.2, "HISS": 0.56, "r²SCAN": 1.17}, "absorbed_light_that_frees_the_carrier_eV": {"HSE06": 3.16, "DD-r²SCAN": 5.03, "HISS": 3.94, "r²SCAN": 2.23}, "no_cross_section": "No usable electron–phonon coupling was obtained."}, "agreement_between_methods": {"the_level_lies": {"outside the gap": "HSE06 and r²SCAN", "in the gap's lower half": "DD-r²SCAN and HISS"}, "the_lower_barrier_on_the_curves_is": {"the hole's": "HSE06, DD-r²SCAN and r²SCAN"}, "the_electron's_capture_is": {"inverted": "HSE06, DD-r²SCAN, HISS and r²SCAN"}, "the_hole's_capture_is": {"not inverted": "HSE06, DD-r²SCAN, HISS and r²SCAN"}, "range_of_λ_among_the_hybrids_as_percent_of_its_mean": 9}, "atoms_in_HSE06": {"orbital_that_takes_the_carrier": "By Löwdin's projections at x = 0.5 and one k-point, which can make like atoms differ, it has 40% on O1 (mostly p), 33% on N1 (mostly p) and 7% on B1 (mostly p), and 1% on the half of the atoms that is furthest from the defect.", "bonds_and_near_distances_that_change_most_Å_from_+3_to_+2": ["O4–B1 1.486 → 2.998", "Si2–O5 3.018 → 1.837", "B1–N1 2.654 → 1.594", "Si5–Si2 2.893 → 2.474", "Si3–O4 1.800 → 1.621", "O4–Si4 1.791 → 1.620"], "columns": "atom | place at x = 0, in Å from the defect's middle | move to x = 1, in Å | moments at x = 0 and 1, in μB | Bader charges likewise", "nearest_atoms": ["O1 | -0.68 0.65 0.37 | -0.45 0.26 0.14 | 0.38 0.00 | -0.35 -0.34", "B1 | 1.82 -0.39 -0.94 | -1.21 0.04 0.58 | 0.01 0.00 | 2.43 2.39", "N1 | -0.43 0.99 -0.67 | -0.06 -0.20 0.17 | 0.47 0.00 | 0.34 -0.47", "O4 | 2.62 0.20 -2.04 | -0.01 0.28 -0.39 | 0.00 0.00 | -1.67 -1.67", "Si1 | -1.69 1.82 -2.08 | 0.38 -0.10 0.10 | 0.06 0.00 | 3.29 3.29", "Si2 | -2.89 -0.51 2.07 | -0.17 -0.10 0.47 | 0.00 0.00 | 3.28 3.32", "Si3 | 2.65 -0.75 -3.57 | -0.05 0.11 -0.03 | 0.00 0.00 | 3.33 3.35", "Si4 | 3.68 1.59 -1.61 | -0.11 0.04 -0.18 | 0.00 0.00 | 3.33 3.35", "Si5 | -3.85 -2.69 3.71 | 0.31 -0.11 -0.12 | 0.00 0.00 | 3.35 3.32", "O5 | -4.72 -1.46 4.27 | 0.51 0.26 -0.41 | 0.00 0.00 | -1.67 -1.69"]}, "curves_in_HSE06": {"columns": "x | Q in u½Å | the cell's energy in eV above its own minimum, of B_Si–N_O(+3) | of B_Si–N_O(+2). Brackets mark a point that the curve leaves out, as one charge's electrons are changing their state there or before it, and a dash one that wasn't obtained.", "points": ["-0.24 | -2.84 | 2.664 | 6.055", "-0.19 | -2.26 | 1.451 | 4.795", "-0.13 | -1.61 | 0.628 | 3.901", "-0.10 | -1.17 | 0.293 | 3.502", "0.00 | 0.00 | 0.000 | 2.989", "0.10 | 1.21 | 0.175 | 2.854", "0.20 | 2.41 | 0.524 | 2.809", "0.30 | 3.62 | 0.883 | 2.700", "0.40 | 4.82 | 1.174 | 2.466", "0.50 | 6.03 | 1.367 | 2.099", "0.60 | 7.23 | 1.465 | 1.625", "0.70 | 8.44 | 1.491 | 1.094", "0.80 | 9.64 | (1.474) | 0.577", "0.90 | 10.85 | (1.385) | 0.170", "1.00 | 12.05 | (1.331) | 0.000", "1.09 | 13.19 | (1.536) | 0.209", "1.16 | 13.94 | (1.951) | 0.633", "1.22 | 14.74 | (2.748) | 1.439", "1.29 | 15.51 | (3.948) | 2.648"]}, "host_crystal": {"primitive_cell_Å": ["4.9192 0.0000 0.0000", "-2.4596 4.2602 0.0000", "0.0000 0.0000 5.4160"], "supercell_matrix": [[-2, 1, 0], [-2, -3, 0], [2, 1, 2]], "nearest_image_Å": 13, "means_over_directions_in_r²SCAN": {"optical_permittivity": 2.4, "static_permittivity": 4.5, "mean_longitudinal_optical_phonon_meV": 124}, "masses_of_one_band_and_valley_in_HSE06": {"electron": {"density_of_states": 0.49, "harmonic_mean": 0.49}, "hole": {"density_of_states": 4.2, "harmonic_mean": 3.0}}}, "notes_on_the_results": {"notes_with_values_in_HSE06_unless_they_name_another_method": ["In B_Si–N_O(+3), B has left its site.", "The search for starts, in HSE06 or r²SCAN, met a state well under its own lowest B_Si–N_O(+3), at this charge or another, in which the host had rearranged further or another defect had formed. That state wasn't taken as a start.", "The search for starts, in HSE06 or r²SCAN, met a state well under its own lowest B_Si–N_O(+2), at this charge or another, in which the host had rearranged further or another defect had formed. That state wasn't taken as a start.", "At the other charge's structure B_Si–N_O(+2) has a lower electronic state than the one whose values are given: by 0.27 eV in HSE06 (net spin 2 μB), 0.53 eV in DD-r²SCAN (net spin 2 μB), 0.35 eV in HISS (net spin 2 μB) and 0.39 eV in r²SCAN (net spin 2 μB).", "In HSE06, DD-r²SCAN, HISS and r²SCAN the charge correction of B_Si–N_O(+3) is large or fits poorly, so the level is less sure.", "In HSE06 and r²SCAN the level lies outside the gap, so one of the two charges would give up its carrier to a band.", "In HSE06, DD-r²SCAN, HISS and r²SCAN an atom moves by over 0.6 Å, so one straight vibration describes the change only roughly.", "In HISS the level stops moving along the line before it reaches the conduction band. An excited state, which an extended curve may follow, or other motions could still take it there, so this doesn't show that electrons are captured slowly.", "A level that involves a strongly relaxed state can depend on the cell. "]}, "run_times": ["HSE06 relaxation and search for lower electronic states in our DFT code, 3 runs (144 atoms): 20 to 31 s each on one H100.", "HSE06 in our DFT code: both charges' relaxations, the points of both curves, and the searches for lower electronic states (144 atoms): 332 s on one H100.", "HSE06 relaxation of the perfect supercell, and band edges in the primitive cell, in our DFT code (144 atoms): 15 s on one H200.", "HSE06 electron–phonon couplings with the band edges in our DFT code (144 atoms): 82 s on one H100.", "DD-r²SCAN in our DFT code: both charges' relaxations, the points of both curves, and the searches for lower electronic states (144 atoms): 444 s on one H100.", "DD-r²SCAN relaxation of the perfect supercell, and band edges in the primitive cell, in our DFT code (144 atoms): 14 s on one H200.", "HISS in our DFT code: both charges' relaxations, the points of both curves, and the searches for lower electronic states (144 atoms): 355 s on one H100.", "HISS relaxation of the perfect supercell, and band edges in the primitive cell, in our DFT code (144 atoms): 24 s on one H200.", "r²SCAN in our DFT code: both charges' relaxations, the points of both curves, and the searches for lower electronic states (144 atoms): 1,013 s on 32 vCPUs (AMD EPYC 9755).", "r²SCAN relaxation of the perfect supercell, and band edges in the primitive cell, in our DFT code (144 atoms): 10 s on 32 vCPUs (AMD EPYC)."]}